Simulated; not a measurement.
{"defect": "interstitial Na", "place": "4.8 Å into the monoclinic HfO₂ from interface 2, monoclinic HfO₂(001) over amorphous SiO₂", "stack": "monoclinic HfO₂(001) on amorphous SiO₂", "series": ["interstitial Na in a stack of monoclinic HfO₂(001) on amorphous SiO₂, by its depth at interface 2, monoclinic HfO₂(001) over amorphous SiO₂"], "model": "The clean cell has 267 atoms and is 11.5 × 11.6 Å in the plane. It repeats 13 Å of monoclinic HfO₂ and 14 Å of amorphous SiO₂, with no vacuum. The periodic stack has 13 Å of monoclinic HfO₂(001), at its own lattice, and 14 Å of amorphous SiO₂, with two abrupt interfaces and no hydrogen. The glass was melted and quenched between the crystal's faces, with springs to keep the crystal whole, on the learned potential NEP89, and then annealed on the learned potential PET-MAD, while a restraint kept the layers from polarising along the normal. This one was chosen from 8 that r²SCAN relaxed, by their energies, gaps, built-in fields and odd coordinations. r²SCAN aged it by keeping whichever of 377 local disturbances lowered it, and relaxed its atoms and its period. It is one model of many possible local structures.", "method": "Plane-wave PAW DFT in our DFT code, with waves that fade out about a cutoff of 510 eV and end at 561, the one k-point (¼, ¼, ¼) and 0.01 eV of Gaussian smearing. The meta-GGA r²SCAN and the screened hybrid HSE06 each relaxed all the atoms, at a fixed lattice. The learned potential PET-MAD, which knows no charge, relaxed 72 starts near this site and proposed 22 forms. Rough neutral single points, and then the relaxed states' orbitals, suggested which charges could be stable with the Fermi level between about -0.2 and 5.9 eV on HSE06's scale below. No charge past ±4 was tried, nor past ±2 in a cell that differs from the clean one only by an O atom or an added H. r²SCAN relaxed the likeliest forms, and some that were built by rule, with the charge +1, 0 or −1. In each charge that it held, it also relaxed any new form among the lowest two that another learned potential found from those forms and 32 or more distortions. That search had two rounds, whose starts and forms are counted together, repeats included. The second had more and other distortions, and handed up to twice as many forms to r²SCAN. HSE06 relaxed the lowest of them and further starts, with the charge +1, 0 or −1. Each charge's lowest state was then solved again, in every functional, with a free spin and a search for lower electronic states. A charge counts only if it stays at the defect. Its periodic images are removed by this study's own solution of Komsa and Pasquarello's model, with a Gaussian charge and a fitted dipole between layers of calculated permittivity, lined up at the far atoms. As a check, HSE06 relaxed each state again in a cell of twice the area, without that search. A layer's band edges are calculated apart, in the same functional on a k-mesh, and lined up by the potential at its inner atoms. They are the bulk material's, and lack a thin layer's confinement, though a monolayer's are those of the lone sheet. A crystal's have r²SCAN's shift from spin–orbit coupling, which nothing else has, and a glass's lie in the tails of its bands. No energy has vibrations or temperature.", "known_errors": "Against 10 measured levels of dangling bonds at Si and SiC under SiO₂, HSE06 was 0.58 eV off on average (28% of the gap). That failed our check, as it did no better between like cases than predicting no change. On Si its +1/0 levels were on average 0.31 eV too low (28%), and its 0/−1 levels 0.13 eV too high (12%). On SiC those of a C adatom over a second-layer C, which may not be the measured centre, were 2.01 eV too high (62%). Against 46 measured levels of main-group defects in bulk crystals, placed in the middle of such stacks' channels, HSE06 gave a value for 43, and was 0.13 eV off on average (7% of the gap). That missed our marks, but beat predicting no change between like cases. Against 24 measured levels of transition metals placed likewise, HSE06 was 0.18 eV off on average (13% of the gap). That passed our check. Against 9 measured levels in insulators, which are less surely assigned, HSE06 gave a value for 7, and was 0.54 eV off on average (8% of the insulator's calculated gap), mostly too low. That missed our marks, but beat predicting no change between like cases. Against 36 measured valence offsets at insulators, HSE06 was 0.73 eV off on average (36% of their size), mostly too low. That missed our marks, but beat predicting no change between like cases. HSE06's isotropic hyperfine couplings were a median of 22% from 9 measured ones. That missed our marks, but beat predicting no change between like cases. This stack's HSE06 barrier for holes from monoclinic HfO₂ into amorphous SiO₂, as a mean over its interfaces, is 0.44 eV (43%) under the median of 2 laboratories' measurements. A 4×4 k-mesh moved r²SCAN's formation energies of seven defects by up to 0.03 eV (about 1%) in a stack on Si that is 12 Å wide, and a Si vacancy's by 0.18 eV (about 5%) in one of 11 Å. The search for forms had one round unless the method says two, and it can miss a lower one, above all in a glass. After one round, a harder search put some charge over 0.1 eV lower in r²SCAN in 18 of 70 random defects, by 0.55 eV on average (19% of those formation energies) and up to 1.3. After two, a third round did so in 8 of 50 others, by 0.47 eV on average (23% of those formation energies) and up to 1.0. A state with fewer than two unpaired electrons had our DFT code's light search for lower electronic states, and its standard one lowered none of 180 such states. In 139 defects, VASP's r²SCAN levels on the same structures differed by 0.02 eV on average (0.8% of the first layer's HSE06 gap).", "conventions": "Edges, levels and orbitals count from each functional's own valence edge of monoclinic HfO₂, where that layer comes nearest to the defect. A formation energy has the Fermi level there, and exchanges atoms with bcc Na. A solid element has its r²SCAN structure, a dense k-mesh, and no spin unless it's Cr, Mn, Fe, Co or Ni. A hybrid's energy for a metal is a doubtful zero, as the program often warned there of an unstable state, and its search lowered Co and Ni by 0.1 to 0.3 eV an atom. Atoms keep their numbers in the clean stack. The near atoms' places count from the defect's centre, with z across the layers. Each is at its periodic image nearest that, so a bond may cross the cell's edge. An IAO charge is an atom's charge in our DFT code's intrinsic atomic orbitals. A distortion includes any shift of whole layers against each other, which so small a cell can exaggerate.", "band_edges_eV": {"HSE06": {"monoclinic HfO₂": {"valence": 0.0, "conduction": 5.68}, "amorphous SiO₂": {"valence": -0.6, "conduction": 6.88}}, "HISS": {"monoclinic HfO₂": {"valence": 0.0, "conduction": 6.51}, "amorphous SiO₂": {"valence": -0.66, "conduction": 7.89}}, "TASK": {"monoclinic HfO₂": {"valence": 0.0, "conduction": 5.51}, "amorphous SiO₂": {"valence": -0.53, "conduction": 7.97}}, "r²SCAN": {"monoclinic HfO₂": {"valence": 0.0, "conduction": 4.58}, "amorphous SiO₂": {"valence": -0.49, "conduction": 5.88}}, "G₀W₀ from HSE06, in the bulk crystal, on HSE06's scale, with no like correction to the defect's levels": {"known_error": "G₀W₀'s edges aren't shown to be better than the hybrids'. It has no vertex terms or vibrations, its gap of Si is 1.41 eV, or 26% over the 1.12 measured at room temperature, and a start from r²SCAN made seven crystals' gaps 6 to 15% narrower.", "monoclinic HfO₂": {"valence": -0.84, "conduction": 5.76}}}, "lowest held charges as the Fermi level rises through the gap of monoclinic HfO₂": {"HSE06": ["+1", "−1"], "HISS": ["+1", "−1"], "TASK": ["+1", "−1"], "r²SCAN": ["+1", "−1"]}, "charge_transition_levels": [{"charges": "+1/0", "eV": {"HSE06": 5.44, "HISS": 6.2, "TASK": 5.23, "r²SCAN": 4.58}, "against monoclinic HfO₂": {"in the gap": ["HSE06", "HISS", "TASK", "r²SCAN"]}, "in_HSE06": {"both_charges_can_be_the_lowest": false, "mass_weighted_distortion_angstrom_root_u": 2.5, "from the edges of monoclinic HfO₂, eV": {"over_valence": 5.44, "under_conduction": 0.25}, "from the edges of amorphous SiO₂, eV": {"over_valence": 6.03, "under_conduction": 1.44}, "at the fixed atoms of charge 0": {"vertical_level_eV": 4.43, "relaxation_energy_eV": 1.01}, "eV in a cell of twice the area": 5.43}}, {"charges": "+1/−1", "eV": {"HSE06": 5.38, "HISS": 6.14, "TASK": 5.14, "r²SCAN": 4.55}, "against monoclinic HfO₂": {"in the gap": ["HSE06", "HISS", "TASK", "r²SCAN"]}, "in_HSE06": {"both_charges_can_be_the_lowest": true, "mass_weighted_distortion_angstrom_root_u": 9.3, "note": "The two charges differ in their bonds, so the distortion and any relaxation energy include that rebonding, which may have a barrier.", "from the edges of monoclinic HfO₂, eV": {"over_valence": 5.38, "under_conduction": 0.3}, "from the edges of amorphous SiO₂, eV": {"over_valence": 5.98, "under_conduction": 1.49}, "eV in a cell of twice the area": 5.41}}, {"charges": "0/−1", "eV": {"HSE06": 5.33, "HISS": 6.08, "TASK": 5.05, "r²SCAN": 4.53}, "against monoclinic HfO₂": {"in the gap": ["HSE06", "HISS", "TASK", "r²SCAN"]}, "in_HSE06": {"both_charges_can_be_the_lowest": false, "mass_weighted_distortion_angstrom_root_u": 7.9, "note": "The two charges differ in their bonds, so the distortion and any relaxation energy include that rebonding, which may have a barrier.", "from the edges of monoclinic HfO₂, eV": {"over_valence": 5.33, "under_conduction": 0.35}, "from the edges of amorphous SiO₂, eV": {"over_valence": 5.93, "under_conduction": 1.54}, "at the fixed atoms of charge −1": {"vertical_level_eV": 4.41, "relaxation_energy_eV": 0.92}, "eV in a cell of twice the area": 5.38}}], "U = E(q+1) + E(q−1) − 2E(q), in eV, by q": {"0": {"HSE06": -0.1, "HISS": -0.12, "TASK": -0.18, "r²SCAN": -0.05}}, "charge_states": [{"charge": "+1", "formation_energy_eV": {"HSE06": -1.82, "HISS": -2.46, "r²SCAN": -1.33}, "in_HSE06": {"net_spin_moment_mu_B": 0, "atoms": [{"atom": "Na268", "bonds_angstrom": {"O84": 2.04, "O100": 2.109, "O69": 2.18, "O51": 2.2, "O56": 2.293, "O107": 2.408, "Hf29": 2.51, "O76": 2.705}, "iao_charge": 0.74}], "new_bonds_angstrom": {"Hf29–Na268": 2.51, "O51–Na268": 2.2, "O56–Na268": 2.29, "O69–Na268": 2.18, "O76–Na268": 2.7, "O84–Na268": 2.04, "O100–Na268": 2.11, "O107–Na268": 2.41}, "largest_move_of_a_host_atom_angstrom": {"within 5 Å": 0.24, "beyond": 0.1}, "included_correction_for_periodic_images_eV": 0.02, "near_atoms_angstrom": {"Na268": [0.04, 0.01, 0.0], "O84": [-0.29, 1.95, -0.53], "O100": [-1.11, -0.82, -1.57], "O51": [-0.88, -1.65, 1.12], "O69": [2.13, 0.12, 0.58], "O56": [-0.12, 0.82, 2.14], "O107": [1.46, 0.37, -1.91], "Hf29": [0.93, -1.03, 2.1], "Hf15": [-2.09, 1.08, -1.29], "O76": [1.37, -2.31, 0.37], "Hf20": [-0.53, -2.7, -0.7], "Hf19": [1.85, 2.12, -0.85], "Hf13": [2.58, -1.24, -1.07], "Hf25": [-0.57, 2.75, 1.43], "O75": [-3.19, 0.01, 0.18], "O120": [0.97, -2.22, -2.24], "Hf9": [0.09, -0.47, -3.27]}}, "change of HSE06's formation energy in a cell of twice the area, eV": 0.01, "higher_forms_without_the_electronic_search": {"r²SCAN": [{"eV_higher": 0.18, "net_spin_moment_mu_B": 0, "new_bonds_angstrom": {"Hf15–Na268": 2.47, "O51–Na268": 2.02, "O56–Na268": 2.07, "O62–Na268": 2.66, "O63–Na268": 2.7, "O75–Na268": 2.16, "O84–Na268": 2.2, "O100–Na268": 2.31}}]}}, {"charge": "0", "formation_energy_eV": {"HSE06": 3.61, "HISS": 3.74, "r²SCAN": 3.25}, "in_HSE06": {"net_spin_moment_mu_B": 1, "atoms": [{"atom": "Na268", "bonds_angstrom": {"O84": 2.019, "O100": 2.102, "O51": 2.188, "O69": 2.215, "O56": 2.305, "O107": 2.425, "Hf29": 2.512, "O76": 2.718}, "iao_charge": 0.74}, {"atom": "Hf5", "bonds_angstrom": {"O128": 2.052, "O112": 2.06, "O212": 2.133, "O223": 2.153, "O110": 2.196, "O251": 2.225, "O239": 2.569}, "iao_charge": 1.41, "iao_charge_in_the_clean_stack": 1.58}], "new_bonds_angstrom": {"Hf29–Na268": 2.51, "O51–Na268": 2.19, "O56–Na268": 2.31, "O69–Na268": 2.22, "O76–Na268": 2.72, "O84–Na268": 2.02, "O100–Na268": 2.1, "O107–Na268": 2.42}, "largest_move_of_a_host_atom_angstrom": {"within 5 Å": 0.31, "beyond": 0.15}, "hirshfeld_spins": {"Hf5": 0.27, "Hf15": 0.24, "Hf16": 0.1, "O110": 0.06}, "hyperfine_couplings_MHz": [{"atom": "Hf15", "isotope": "Hf-177", "isotropic": -36.8, "principal_values": [-47.0, -37.9, -25.4]}, {"atom": "Hf6", "isotope": "Hf-177", "isotropic": 25.4, "principal_values": [24.0, 25.6, 26.7]}, {"atom": "O110", "isotope": "O-17", "isotropic": -2.2, "principal_values": [-19.7, 5.8, 7.4]}, {"atom": "Hf16", "isotope": "Hf-177", "isotropic": -13.2, "principal_values": [-15.8, -15.3, -8.5]}], "localised_orbitals": [{"eV": 4.8, "spin": "up", "filling": 1.0, "share_on_the_near_atoms": 0.31, "largest_shares": {"Hf5": 0.22, "Hf15": 0.18, "O110": 0.1, "Hf16": 0.07}}], "included_correction_for_periodic_images_eV": -0.01, "near_atoms_angstrom": {"Na268": [0.0, 0.0, 0.0], "O84": [-0.22, 1.95, -0.48], "O100": [-1.1, -0.85, -1.58], "O51": [-0.87, -1.66, 1.13], "O69": [2.13, 0.11, 0.59], "O56": [-0.12, 0.81, 2.15], "O107": [1.46, 0.37, -1.9], "Hf29": [0.94, -1.03, 2.09], "O76": [1.38, -2.31, 0.37], "Hf15": [-2.07, 1.16, -1.33], "Hf20": [-0.53, -2.7, -0.71], "Hf19": [1.85, 2.12, -0.83], "Hf13": [2.58, -1.23, -1.06], "Hf25": [-0.54, 2.75, 1.43], "O75": [-3.18, 0.03, 0.18], "Hf9": [0.08, -0.48, -3.26], "O120": [0.99, -2.22, -2.24], "O128": [-1.03, 1.28, -3.1], "O110": [-3.05, 2.81, -2.22], "Hf5": [-1.4, 3.24, -3.59], "O212": [0.6, 3.3, -4.34], "O112": [-1.26, 4.83, -2.29], "O239": [-1.03, 1.98, -5.8], "O223": [-3.15, 2.83, -4.78], "O251": [-1.65, 5.1, -4.79]}}, "change of HSE06's formation energy in a cell of twice the area, eV": 0.01, "higher_forms_without_the_electronic_search": {"r²SCAN": [{"eV_higher": 0.04, "net_spin_moment_mu_B": 1, "new_bonds_angstrom": {"Hf15–Na268": 2.49, "O51–Na268": 2.02, "O56–Na268": 2.09, "O62–Na268": 2.72, "O63–Na268": 2.73, "O75–Na268": 2.15, "O84–Na268": 2.16, "O100–Na268": 2.27}}]}}, {"charge": "−1", "formation_energy_eV": {"HSE06": 8.95, "HISS": 9.82, "r²SCAN": 7.78}, "in_HSE06": {"net_spin_moment_mu_B": 0, "atoms": [{"atom": "Na268", "bonds_angstrom": {"O51": 2.026, "O56": 2.109, "O84": 2.133, "O75": 2.144, "O100": 2.241, "Hf15": 2.507, "O63": 2.716}, "iao_charge": 0.73}], "new_bonds_angstrom": {"Hf15–Na268": 2.51, "O51–Na268": 2.03, "O56–Na268": 2.11, "O63–Na268": 2.72, "O75–Na268": 2.14, "O84–Na268": 2.13, "O100–Na268": 2.24}, "largest_move_of_a_host_atom_angstrom": {"within 5 Å": 0.47, "beyond": 0.24}, "localised_orbitals": [{"eV": 4.75, "spin": "both", "filling": 1.0, "share_on_the_near_atoms": 0.3, "largest_shares": {"Hf5": 0.21, "Hf15": 0.21, "Hf16": 0.13, "O110": 0.09}}], "included_correction_for_periodic_images_eV": -0.06, "near_atoms_angstrom": {"Na268": [-1.12, 0.1, 0.57], "O84": [-0.16, 1.75, -0.37], "O100": [-0.99, -0.78, -1.48], "O69": [2.12, 0.11, 0.55], "O51": [-0.84, -1.8, 1.23], "O56": [-0.05, 0.84, 2.24], "Hf29": [0.97, -1.01, 2.0], "O107": [1.58, 0.4, -2.03], "O76": [1.41, -2.34, 0.35], "Hf20": [-0.49, -2.64, -0.71], "Hf15": [-2.02, 1.29, -1.44], "Hf19": [1.81, 2.06, -0.81], "Hf13": [2.57, -1.21, -1.08], "Hf25": [-0.5, 2.78, 1.43], "O75": [-3.22, 0.05, 0.16], "Hf9": [0.11, -0.45, -3.24], "O120": [1.03, -2.2, -2.25], "O63": [-2.45, 2.46, 0.48]}}, "change of HSE06's formation energy in a cell of twice the area, eV": 0.06, "higher_forms_without_the_electronic_search": {"r²SCAN": [{"eV_higher": 0.13, "net_spin_moment_mu_B": 0, "new_bonds_angstrom": {"Hf29–Na268": 2.52, "O51–Na268": 2.17, "O56–Na268": 2.3, "O69–Na268": 2.25, "O84–Na268": 2.01, "O100–Na268": 2.09, "O107–Na268": 2.47}}]}}], "agreement_of_the_functionals": {"formation_energies_of_one_sign": "3 of 3"}, "run_times": ["r²SCAN relaxation in our DFT code (267 atoms): 128 s on 16 vCPUs (AMD EPYC).", "search of the defect's forms with the learned potential PET-MAD, 2 runs (268 atoms): 277 to 380 s each on 16 vCPUs (AMD EPYC).", "r²SCAN single point with a search for lower states in our DFT code (267 atoms): 174 s on 32 vCPUs (AMD EPYC).", "r²SCAN rough single points on the proposed forms in our DFT code, 4 runs (268 atoms): 233 to 316 s each on 16 vCPUs (Intel Xeon 6975P-C, Intel Xeon Platinum 8488C).", "r²SCAN relaxation in our DFT code, 8 runs (268 atoms): 14 to 40 s each on one H100.", "relaxations with a learned potential, and not DFT, 6 runs (268 atoms): 13 to 19 s each on one shared H100.", "r²SCAN single point with a search for lower states in our DFT code, 3 runs (268 atoms): 21 to 41 s each on one H100.", "HSE06 relaxation in our DFT code (267 atoms): 445 s on 32 vCPUs (AMD EPYC).", "HSE06 single point with a search for lower states in our DFT code (267 atoms): 61 s on one H200.", "HSE06 relaxation in our DFT code, 7 runs (268 to 535 atoms): 20 to 128 s each on one H100.", "HSE06 single point with a search for lower states in our DFT code, 5 runs (268 atoms): 57 to 78 s each on one H100.", "HISS single point with a search for lower states in our DFT code, 3 runs (268 atoms): 87 to 115 s each on one H100.", "HISS single point with a search for lower states in our DFT code (267 atoms): 89 s on one H200.", "TASK single point with a search for lower states in our DFT code, 3 runs (268 atoms): 19 to 40 s each on one H100.", "TASK single point with a search for lower states in our DFT code (267 atoms): 20 s on one H200."]}